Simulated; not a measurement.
{"formula": "ScTi2Zn2", "space_group": "C2/m", "property": "relaxed structure and formation energy", "method": {"name": "r²SCAN", "program": "dft", "known_error": "On alloys and other crystals with few anions or none in our tests, it missed measured formation enthalpies by 0.05 eV per atom and volumes by 1.5% on average. Its competing phases and elements may have used any of our builds. Put on one zero, their energies agreed within 0.13 meV per atom in nine of ten, but about one magnetic run in fifty ended in another state."}, "notes": ["A learned potential took the relaxation's first steps, and DFT finished it. No distortion of lower symmetry was looked for, except any that an order of spins or orbitals brings, so the crystal may be unstable against one.", "The hull is built from a list of measured and predicted phases of these elements, in the same method. Most of those were relaxed by a learned potential and then loosely by DFT, which in a few left the potential's cell as it was.", "In our tests the cohesive energies of 22 transition metals missed by 0.4 eV per atom on average, and a compound carries its elements' errors in proportion.", "The states at the Fermi level are averaged over about 0.1 eV.", "A label such as Ti1 counts that element's sites, in the structure's order.", "The formation energy is relative to hcp Sc (ferromagnetic in r²SCAN, unlike the real metal; the moments lower that metal by about 40 meV per Sc atom), ω-Ti (lower in r²SCAN than its usual form) and hcp Zn.", "Our list of phases has no other structure of this formula, so none was compared.", "A non-collinear magnetic order, of which none was calculated, may be lower.", "r²SCAN can give a metal moments that are too large, or that the real one lacks, and can choose the wrong order."], "caution": "Some of these results are doubtful; see the notes after them.", "structure": {"cell": {"a": 24.01, "b": 3.075, "c": 4.582, "beta": 91.42}, "sites": [["Sc", "4i", 0.1534, 0, 0.2374], ["Ti", "4i", 0.0416, 0, 0.7201], ["Ti", "4i", 0.2337, 0, 0.7478], ["Zn", "4i", 0.3662, 0, 0.2642], ["Zn", "4i", 0.4469, 0, 0.7791]], "relaxed_in": "r²SCAN", "before_relaxation": {"source": "a calculated one from the Alexandria database", "space_group": "Cmcm", "cell": {"a": 3.084, "b": 24.135, "c": 4.588}, "sites": [["Sc", "4c", 0, 0.1545, 0.25], ["Ti", "4c", 0, 0.7658, 0.25], ["Ti", "4c", 0, 0.9581, 0.25], ["Zn", "4c", 0, 0.3668, 0.25], ["Zn", "4c", 0, 0.5537, 0.25]]}}, "values": {"formation_energy_eV_per_atom": -0.213, "energy_above_hull_meV_per_atom": 58, "cohesive_energy_eV_per_atom": 3.48, "band_gap_eV": 0.0, "states_at_fermi_level_per_eV_per_atom": 0.47, "unenhanced_sommerfeld_coefficient_mJ_per_K2_per_mol_of_atoms": 1.11, "density_g_per_cm3": 5.33, "volume_Å3_per_atom": 16.91, "magnetic_order": "antiferromagnetic", "kind_of_order_is_decided_in_this_method": true, "net_moment_μB_per_formula_unit": 0.0, "dimensions_of_bonding": 3, "is_polar": false, "nearest_neighbours_Å": {"Ti–Zn": 2.7, "Sc–Zn": 2.8}, "neighbours": {"Sc": "6 Zn (4 at 2.80 and 2 at 2.86 Å), 6 Ti (4 at 2.99 to 3.11 and 2 at 3.52 to 3.54 Å) and 2 Sc at 3.07 Å", "Ti1": "8 Zn at 2.70 to 2.78 Å, 4 Ti (1 at 2.80, 2 at 3.07 and 1 at 3.29 Å) and 2 Sc at 3.52 and 3.54 Å", "Ti2": "2 Zn at 2.85 Å, 6 Ti (4 at 2.87 and 2 at 3.07 Å) and 4 Sc (1 at 2.99, 1 at 3.00 and 2 at 3.11 Å) [anticuboctahedron]", "Zn1": "4 Ti (2 at 2.70 and 2 at 2.85 Å), 4 Sc at 2.80 Å and 4 Zn (1 at 2.99, 1 at 3.02 and 2 at 3.07 Å) [anticuboctahedron]", "Zn2": "6 Ti (2 at 2.76, 2 at 2.77 and 2 at 2.78 Å), 2 Sc at 2.86 Å and 5 Zn at 2.99 to 3.22 Å"}, "lowest_mixture_of_other_formulas": [{"formula": "Ti2Zn", "space_group": "I4/mmm", "share_of_atoms": 0.6, "formation_energy_eV_per_atom": -0.18, "structure_is_from": "the Materials Project"}, {"formula": "ScZn", "space_group": "Pm-3m", "share_of_atoms": 0.4, "formation_energy_eV_per_atom": -0.407, "structure_is_from": "the Materials Project"}], "energy_above_that_mixture_meV_per_atom": 58}, "notes_on_the_results": {"notes": ["The crystal's relaxation began in space group Cmcm with 10 atoms in the primitive cell, and didn't keep that symmetry.", "Against the structure on which the magnetic orders were first compared, the lowest one's relaxation strains the crystal by up to 2.1% and shifts atoms by up to 0.17 Å."]}, "run_times": {"relaxation_and_ground_state": ["The learned potential PET-MAD, first guess at the structure, which DFT may not use (10 atoms): 11 s on 4 vCPUs (AMD EPYC).", "r²SCAN single point, 2 runs (10 atoms): 13 s (336 k-points, light settings) and 16 s (80 k-points, spin-polarised) on 4 vCPUs (AMD EPYC).", "r²SCAN single point, 15 runs (spin-polarised): from 10 s (10 atoms, 336 k-points, light settings) to 61 s (40 atoms, 96 k-points, light settings) on 16 vCPUs (AMD EPYC), summing to 6.3 min.", "r²SCAN relaxation, 2 runs (spin-polarised): 19 s (10 atoms, 336 k-points, 6 steps) and 65 s (20 atoms, 144 k-points, 7 steps) on 16 vCPUs (AMD EPYC).", "r²SCAN single point (20 atoms, 168 k-points, spin-polarised, light settings): 2.3 min on 16 vCPUs (AMD EPYC).", "r²SCAN single point with band energies (20 atoms, 300 k-points, bands at 230 k-points, spin-polarised): 87 s on 16 vCPUs (AMD EPYC).", "Together these used 3.1 vCPU-hours."]}}